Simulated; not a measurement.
{"formula": "RbNiScF6", "space_group": "Imma", "property": "band gap", "method": {"name": "HSE06, without phonons or spin–orbit coupling", "program": "dft", "known_error": "In our tests on 44 magnetic insulators of 3d metals, HSE06 missed the measured gap, mostly an edge of absorption, by 0.7 eV on average, and was usually too wide."}, "notes": ["Excitations within a partly filled d shell can absorb light far below this gap.", "Coordinates of k are in the reciprocal axes of the conventional cell.", "The remaining notes are on the crystal's structure and ground state.", "r²SCAN+U can choose the wrong magnetic order, or give one to a crystal that really has none."], "structure": {"cell": {"a": 7.31, "b": 7.589, "c": 10.552}, "sites": [["Rb", "4e", 0, 0.25, 0.5833], ["Ni", "4c", 0.25, 0.25, 0.25], ["Sc", "4a", 0, 0, 0], ["F", "4e", 0, 0.25, 0.317], ["F", "4e", 0, 0.25, 0.9293], ["F", "16j", 0.2004, 0.0593, 0.1212]], "relaxed_in": "r²SCAN+U (U = 2.4 eV on Ni)", "starting_structure": "a calculated one from the Alexandria database"}, "values": {"band_gap_eV": 6.11, "gap_type": "direct", "valence_top_at": "Γ", "conduction_bottom_at": "Γ", "least_direct_gap_eV": 6.11, "sizes_of_the_largest_moments_within_atomic_spheres_μB": {"Ni": 1.75}}, "ground_state": {"method": "r²SCAN+U", "program": "dft", "energy_above_hull_meV_per_atom": 30, "band_gap_eV": 4.9, "magnetic_order": "antiferromagnetic"}, "notes_on_the_results": {"notes": ["The conduction bands are as low at the zone-boundary point k = (0.5, 0, 0.5), to within 0.01 eV."]}, "run_times": {"this_property": ["HSE06 single point with band energies (18 atoms, 16 k-points, bands at 3 k-points, spin-polarised): 39 s on 16 vCPUs (Intel Xeon)."]}}